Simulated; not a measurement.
{"series": "SH on the dangling bonds in a stack of HfO₂ on Ge(001)", "what_changes": "the site", "about": "These values are gathered from the members' own records, and the series may have further members that aren't given here. A pair of members is compared in the methods that have both. The methods disagree on it if two put it in opposite orders, each by more than any stated margin, and it's otherwise too close to tell if one is within that margin. Signs are counted likewise. A percentage is null where the mean size is within the margin. Agreement between methods doesn't show that they're right.", "quantities": [{"quantity": "the binding energy against the free atoms or radicals, in eV, with the Fermi level at mid-gap in Ge", "methods_and_checks": ["Plane-wave PAW DFT, with waves that fade out about a cutoff of 510 eV and end at 561, the one k-point (¼, ¼, ¼) and 0.01 eV of Gaussian smearing. The meta-GGA r²SCAN and the screened hybrid HSE06 each relaxed all the atoms, at a fixed lattice. The learned potential PET-MAD proposed the forms. Each defect is in its lowest held charge, and a group such as OH is whole unless a note says otherwise. A layer's band edges are calculated apart, in the same functional on a k-mesh, and lined up by the potential at its inner atoms. They are the bulk material's, and lack a thin layer's confinement, though a monolayer's are those of the lone sheet. A crystal's have r²SCAN's shift from spin–orbit coupling, which nothing else has, and a glass's lie in the tails of its bands. Against 10 measured activation energies of H₂'s reaction with dangling bonds and of the H's loss, with zero-point terms, HSE06 was 0.35 eV off on average (16% of their size). That missed our marks, but beat predicting no change between like cases. The others' mean misses were: HISS 0.36 eV (17%), r²SCAN 0.39 eV (18%). At the Si and Ge of a channel, its barriers counted from H₂ in the gas were on average 0.33 eV too low (21%), and its energies to free an H atom 0.48 eV too high (18%). Some of the measured barriers count from H₂ dissolved in the oxide, which could move that first error by 0.1 eV (6%) either way. Those are all in Si, SiGe, SiC or SiO₂, and no other material's, passivant's or step's energy was checked. r²SCAN's anharmonic X–H stretches were on average 2.6% from 12 measured ones, some of them on free surfaces. That failed our check, as it did no better between like cases than predicting no change. Against 10 measured levels of dangling bonds at Si and SiC under SiO₂, HSE06 was 0.58 eV off on average (28% of the gap). That failed our check, as it did no better between like cases than predicting no change. On Si its +1/0 levels were on average 0.31 eV too low (28%), and its 0/−1 levels 0.13 eV too high (12%). On SiC those of a C adatom over a second-layer C, which may not be the measured centre, were 2.01 eV too high (62%). Against 46 measured levels of main-group defects in bulk crystals, placed in the middle of such stacks' channels, HSE06 gave a value for 43, and was 0.13 eV off on average (7% of the gap). That missed our marks, but beat predicting no change between like cases. Against 24 measured levels of transition metals placed likewise, HSE06 was 0.18 eV off on average (13% of the gap). That passed our check. Against 9 measured levels in insulators, which are less surely assigned, HSE06 gave a value for 7, and was 0.54 eV off on average (8% of the insulator's calculated gap), mostly too low. That missed our marks, but beat predicting no change between like cases. Against 36 measured valence offsets at insulators, HSE06 was 0.73 eV off on average (36% of their size), mostly too low. That missed our marks, but beat predicting no change between like cases. HSE06's isotropic hyperfine couplings were a median of 22% from 9 measured ones. That missed our marks, but beat predicting no change between like cases. For HfO₂ on Ge(001), the HSE06 barrier for holes from Ge into amorphous HfO₂, as a mean over its interfaces, is 0.86 eV (32%) under the median of 6 laboratories' measurements, which span 0.6 eV. For HfO₂ on Ge(001), the HSE06 barrier for electrons from Ge into amorphous HfO₂, as a mean over its interfaces, is 1.05 eV (53%) over the median of 3 laboratories' measurements. "], "members": [{"member": "a dangling bond on Ge, backed by three Ge, at H107, 0.6 Å into the Ge from interface 2, the lower (001) face of Ge under HfO₂", "note": "At mid-gap HSE06 has the charge −1 when bare, and 0 with the passivant. The stack was built round an H atom at this site, so a larger passivant may have less room than one that was there as the insulator grew. In HSE06 the passivant isn't only a cap, as it also bonds to other atoms: in charge 0, Hf199. Such a charge's energies aren't those of one bond. With the passivant: In r²SCAN charge 0 lies 0.59 eV lower, by its relaxation alone, once the defect has moved to a site nearby, which isn't counted here.", "HSE06": 2.72, "HISS": 3.03, "r²SCAN": 2.9}, {"member": "a dangling bond on Ge, backed by two Ge and one O, at H105, 0.3 Å into the Ge from interface 2, the lower (001) face of Ge under HfO₂", "note": "At mid-gap HSE06 has the charge −1 when bare, and 0 with the passivant. The stack was built round an H atom at this site, so a larger passivant may have less room than one that was there as the insulator grew. In HSE06 the passivant isn't only a cap, as it also bonds to other atoms: in charge +2, O168. Such a charge's energies aren't those of one bond. With the passivant: In r²SCAN charge 0 lies 0.96 eV lower, by its relaxation alone, once the defect has moved to a site nearby, which isn't counted here. With the passivant: In charge +1 and 0 the atoms ended in different forms in HSE06 and r²SCAN, so part of their difference is one of structure.", "HSE06": 1.15, "HISS": 1.39, "r²SCAN": 1.27}], "agreement": {"margin": 0.05, "all methods": {"on_each_member's_sign": {"agree": 2, "disagree": 0}, "on_each_pair's_order": {"agree": 1, "disagree": 0}}, "HISS against HSE06": {"on_each_member's_sign": {"agree": 2, "disagree": 0}, "on_each_pair's_order": {"agree": 1, "disagree": 0}, "mean_difference": 0.275, "mean_absolute_difference_as_percent_of_the_mean_size": 14.2, "mean_absolute_difference_in_changes_between_members_as_percent_of_their_mean_size": 4.5}, "r²SCAN against HSE06": {"on_each_member's_sign": {"agree": 2, "disagree": 0}, "on_each_pair's_order": {"agree": 1, "disagree": 0}, "mean_difference": 0.15, "mean_absolute_difference_as_percent_of_the_mean_size": 7.8, "mean_absolute_difference_in_changes_between_members_as_percent_of_their_mean_size": 3.8}}}, {"quantity": "the energy that passivation takes up, in eV, with atoms exchanged with their elements and the Fermi level at mid-gap in Ge", "methods_and_checks": ["Plane-wave PAW DFT, with waves that fade out about a cutoff of 510 eV and end at 561, the one k-point (¼, ¼, ¼) and 0.01 eV of Gaussian smearing. The meta-GGA r²SCAN and the screened hybrid HSE06 each relaxed all the atoms, at a fixed lattice. The learned potential PET-MAD proposed the forms. Each defect is in its lowest held charge, and a group such as OH is whole unless a note says otherwise. A layer's band edges are calculated apart, in the same functional on a k-mesh, and lined up by the potential at its inner atoms. They are the bulk material's, and lack a thin layer's confinement, though a monolayer's are those of the lone sheet. A crystal's have r²SCAN's shift from spin–orbit coupling, which nothing else has, and a glass's lie in the tails of its bands. Against 10 measured activation energies of H₂'s reaction with dangling bonds and of the H's loss, with zero-point terms, HSE06 was 0.35 eV off on average (16% of their size). That missed our marks, but beat predicting no change between like cases. The others' mean misses were: HISS 0.36 eV (17%), r²SCAN 0.39 eV (18%). At the Si and Ge of a channel, its barriers counted from H₂ in the gas were on average 0.33 eV too low (21%), and its energies to free an H atom 0.48 eV too high (18%). Some of the measured barriers count from H₂ dissolved in the oxide, which could move that first error by 0.1 eV (6%) either way. Those are all in Si, SiGe, SiC or SiO₂, and no other material's, passivant's or step's energy was checked. r²SCAN's anharmonic X–H stretches were on average 2.6% from 12 measured ones, some of them on free surfaces. That failed our check, as it did no better between like cases than predicting no change. Against 10 measured levels of dangling bonds at Si and SiC under SiO₂, HSE06 was 0.58 eV off on average (28% of the gap). That failed our check, as it did no better between like cases than predicting no change. On Si its +1/0 levels were on average 0.31 eV too low (28%), and its 0/−1 levels 0.13 eV too high (12%). On SiC those of a C adatom over a second-layer C, which may not be the measured centre, were 2.01 eV too high (62%). Against 46 measured levels of main-group defects in bulk crystals, placed in the middle of such stacks' channels, HSE06 gave a value for 43, and was 0.13 eV off on average (7% of the gap). That missed our marks, but beat predicting no change between like cases. Against 24 measured levels of transition metals placed likewise, HSE06 was 0.18 eV off on average (13% of the gap). That passed our check. Against 9 measured levels in insulators, which are less surely assigned, HSE06 gave a value for 7, and was 0.54 eV off on average (8% of the insulator's calculated gap), mostly too low. That missed our marks, but beat predicting no change between like cases. Against 36 measured valence offsets at insulators, HSE06 was 0.73 eV off on average (36% of their size), mostly too low. That missed our marks, but beat predicting no change between like cases. HSE06's isotropic hyperfine couplings were a median of 22% from 9 measured ones. That missed our marks, but beat predicting no change between like cases. For HfO₂ on Ge(001), the HSE06 barrier for holes from Ge into amorphous HfO₂, as a mean over its interfaces, is 0.86 eV (32%) under the median of 6 laboratories' measurements, which span 0.6 eV. For HfO₂ on Ge(001), the HSE06 barrier for electrons from Ge into amorphous HfO₂, as a mean over its interfaces, is 1.05 eV (53%) over the median of 3 laboratories' measurements. "], "members": [{"member": "a dangling bond on Ge, backed by three Ge, at H107, 0.6 Å into the Ge from interface 2, the lower (001) face of Ge under HfO₂", "note": "At mid-gap HSE06 has the charge −1 when bare, and 0 with the passivant. The stack was built round an H atom at this site, so a larger passivant may have less room than one that was there as the insulator grew. In HSE06 the passivant isn't only a cap, as it also bonds to other atoms: in charge 0, Hf199. Such a charge's energies aren't those of one bond. With the passivant: In r²SCAN charge 0 lies 0.59 eV lower, by its relaxation alone, once the defect has moved to a site nearby, which isn't counted here.", "HSE06": -1.37, "HISS": -1.79, "r²SCAN": -1.46}, {"member": "a dangling bond on Ge, backed by two Ge and one O, at H105, 0.3 Å into the Ge from interface 2, the lower (001) face of Ge under HfO₂", "note": "At mid-gap HSE06 has the charge −1 when bare, and 0 with the passivant. The stack was built round an H atom at this site, so a larger passivant may have less room than one that was there as the insulator grew. In HSE06 the passivant isn't only a cap, as it also bonds to other atoms: in charge +2, O168. Such a charge's energies aren't those of one bond. With the passivant: In r²SCAN charge 0 lies 0.96 eV lower, by its relaxation alone, once the defect has moved to a site nearby, which isn't counted here. With the passivant: In charge +1 and 0 the atoms ended in different forms in HSE06 and r²SCAN, so part of their difference is one of structure.", "HSE06": 0.19, "HISS": -0.16, "r²SCAN": 0.17}], "agreement": {"margin": 0.05, "all methods": {"on_each_member's_sign": {"agree": 1, "disagree": 1}, "on_each_pair's_order": {"agree": 1, "disagree": 0}}, "HISS against HSE06": {"on_each_member's_sign": {"agree": 1, "disagree": 1}, "on_each_pair's_order": {"agree": 1, "disagree": 0}, "mean_difference": -0.385, "mean_absolute_difference_as_percent_of_the_mean_size": 49.4, "mean_absolute_difference_in_changes_between_members_as_percent_of_their_mean_size": 4.5}, "r²SCAN against HSE06": {"on_each_member's_sign": {"agree": 2, "disagree": 0}, "on_each_pair's_order": {"agree": 1, "disagree": 0}, "mean_difference": -0.055, "mean_absolute_difference_as_percent_of_the_mean_size": 7.1, "mean_absolute_difference_in_changes_between_members_as_percent_of_their_mean_size": 4.5}}}]}